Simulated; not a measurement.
{"formula": "ScFe4P12", "space_group": "Im-3", "property": "Mössbauer parameters", "of": {"nucleus": "57Fe"}, "method": {"name": "r²SCAN", "program": "dft", "known_error": "In our tests its isomer shifts missed 37 measured ones by 0.07 mm/s on average, and its splittings were typically a quarter off, but far more in FeSi, FeP and FeSe and where d orbitals are nearly degenerate."}, "notes": ["The parameters are for atoms at rest. Velocities are for the γ ray of 14.41 keV. The splitting has the sign of eQVzz, for the excited level's tabulated quadrupole moment Q of +160 mb (Stone, IAEA, INDC(NDS)-0833, 2021).", "The isomer shift is against α-iron, at room temperature, from the density at the nucleus by a straight line that is fitted to the measured shifts of 37 sites.", "The remaining notes are on the crystal's structure and ground state.", "r²SCAN puts the magnetic metals Cr, Fe and Co too low in energy beside many of their compounds, so one that has been made can seem unstable, most of all where that element is among its competing phases."], "structure": {"cell": {"a": 7.722}, "sites": [["Sc", "2a", 0, 0, 0], ["Fe", "8c", 0.25, 0.25, 0.25], ["P", "24g", 0, 0.1486, 0.3506]], "relaxed_in": "r²SCAN", "starting_structure": "a calculated one from the Alexandria database"}, "values": {"sites": {"Fe": {"isomer_shift_mm_per_s": -0.03, "quadrupole_splitting_mm_per_s": 0.85, "Vzz_1e21_V_per_m2": 5.13, "asymmetry": 0, "Vzz_axis": "along ⟨111⟩"}}}, "ground_state": {"method": "r²SCAN", "program": "dft", "energy_above_hull_meV_per_atom": 71, "magnetic_order": "none"}, "notes_on_the_results": {"notes": ["By Löwdin's projections, Fe's d orbitals hold 7.12 electrons, and dxy + dx²−y² − (dxz + dyz)/2 − dz² is +0.02, with z along the axis of Vzz. These counts move charge from anions to cations, so they compare only between sites with like neighbours, and to about 0.03 electron. A positive imbalance makes Vzz more positive, but uneven p orbitals, which aren't counted, often outweigh it."]}, "run_times": {"this_property": ["r²SCAN single point with electric field gradients (17 atoms, 864 k-points): 6 s on 16 vCPUs (AMD EPYC).", "r²SCAN single point with electric field gradients (17 atoms, 8×8×8 k-mesh): 11 s on 4 vCPUs (AMD EPYC).", "r²SCAN single point (17 atoms, 8×8×8 k-mesh): 23 s on 4 vCPUs (AMD EPYC).", "Together these used 3.9 vCPU-minutes."]}}